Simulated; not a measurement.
{"formula": "LaAu2Sn2", "space_group": "I4/mmm", "property": "optical response and colour of a metal", "method": {"name": "r²SCAN", "program": "dft", "known_error": "In our tests on 21 metals, its reflectance near 633 nm missed the measured one by 4 percentage points in the median, but by 19 to 28 in copper, TiN and AuAl₂, and in an earlier test by 38 in VN."}, "notes": ["The spectrum is that of independent particles, without local fields or spin–orbit coupling. The free electrons' damping isn't calculated, but taken as 0.1 eV. The transitions between bands are smeared by 0.1 eV, and their lifetimes, which would smooth peaks and dips, are left out.", "A reflectance is a flat surface's at normal incidence, and the colour is that of its mirror reflection in daylight. They and ε are means over polarisations. The film is free-standing and has that mean ε, and the sunlight is AM1.5G. The sphere is far smaller than the wavelength, and a value for a range is a mean over photon energy.", "r²SCAN puts the filled d bands of Au too high, so any transitions from them begin too low, in a true metal by some tenths of an eV. r²SCAN misplaces the f levels of La, so the transitions from or to them are unreliable.", "The lowest plasmon is taken as the first energy at which ε₁ rises through zero with an ε₂ under 2, or under 5 if that zero is sharp. The strongest peak of energy loss can lie far higher. Over 8 eV ε₁ often grazes zero, so the plasmon can be many eV wide, and another zero could have counted. Its energy hasn't been tested against measurement."], "caution": "The crystal's structure or ground state is in some doubt; see the notes after the results.", "structure": {"cell": {"a": 4.468, "c": 12.279}, "sites": [["La", "2a", 0, 0, 0], ["Au", "4e", 0, 0, 0.3915], ["Sn", "4d", 0, 0.5, 0.25]], "relaxed_in": "r²SCAN", "starting_structure": "a calculated one from the Alexandria database"}, "values": {"unscreened_plasma_energy_of_free_electrons_eV": 4.94, "least_unscreened_plasma_energy_over_polarisations_eV": 2.07, "polarisation_of_plasmon_and_onset": "across c", "lowest_plasmon_eV": 12.31, "interband_onset_eV": null, "reflectance_percent": {"450 nm": 56, "550 nm": 56, "633 nm": 57, "650 nm": 58}, "permittivity_at_633_nm": {"ε1": -1.5, "ε2": 21}, "interband_ε2": {"0.5 eV": 26, "0.75 eV": 16, "1 eV": 25, "1.25 eV": 32, "1.5 eV": 27, "2 eV": 20, "3 eV": 15, "5 eV": 5.8}, "plasmonic_quality_−ε1/ε2_at_633_nm": 0.07, "colour_CIELAB": {"L*": 80, "a*": 1, "b*": 0, "C*": 1}, "sunlight_absorbed_by_an_opaque_piece_percent": 39, "daylight_through_a_10_nm_film_percent": 23, "width_of_hyperbolic_range_eV": 0.29, "absorption_of_a_small_sphere_in_water_um2_per_um3": {"400 to 700 nm": 14, "700 to 1350 nm": 4.5}, "mean_interband_ε2_from_800_to_2500_nm": 25}, "ground_state": {"method": "r²SCAN", "program": "dft", "energy_above_hull_meV_per_atom": 51, "magnetic_order": "none"}, "notes_on_the_results": {"notes": ["The free electrons' plasma energy is 4.94 eV (5.9 across c and 2.1 along c). The plasmon is given for light polarised across c, where the crystal conducts best. With the transitions between bands, the lowest plasmon lies at 12.31 eV, where that polarisation's ε₁ rises through zero and ε₂, with the free electrons' part, is 0.83.", "Up to 8 eV, the mean ε₂ of the transitions between bands has a local peak of 32 at 1.2 eV. For light polarised across c, the ε₂ of the transitions between bands is already over 1 at 0.3 eV, the lowest energy that is looked at, so no onset is given. A clear window, in which it stays under 1 just above the plasmon, is looked for only where the plasmon lies under 5 eV.", "At 633 nm, by axis, ε is −5.9 + 19i across c and 7.3 + 23i along c. Depending on the polarisation, it reflects 60% across c and 52% along c, a contrast of 8 points.", "The absorption of a small sphere of it in water has no strong, clear peak between 0.5 and 5 eV, but rises to 89 μm² per μm³ by 5 eV. The sphere's plasmon needs ε₁ near −3.5 and a small ε₂.", "From 0.58 eV to 0.87 eV the crystal is hyperbolic: ε₁ is negative for one polarisation and positive for another, and in both larger in size than ε₂. The loss matters least at 0.76 eV, where ε is −42 + 25i across c and 26 + 15i along c. Its lower end is set by the positive ε₁, and just beyond it ε is 17 + 18i along c. Its upper end is set by the negative ε₁, and just beyond it ε is −22 + 23i across c.", "The remaining notes are on the crystal's structure and ground state.", "The crystal lies 51 meV per atom above another structure of this formula, one from our own calculations in space group P2_1/m."]}, "run_times": {"this_property": ["r²SCAN single point with independent-particle optics (5 atoms, 512 k-points, 86 bands, k·p interpolation between the k-points): 56 s on 4 vCPUs (Intel Xeon)."]}}